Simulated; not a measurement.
{"formula": "Fr2CrS2", "space_group": "Ibam", "property": "magnetocrystalline anisotropy and orbital moments", "method": {"name": "r²SCAN with spin–orbit coupling, in the projected form, by second variation", "program": "dft", "known_error": "Our tests hardly cover such a crystal, and so don't give its error. r²SCAN has no unique form for spins that can tilt. On 60 random magnets with small cells, in the DFT code but with older PAW data and coarser k-meshes, the spin–orbit part in its multicollinear form, which we trust less, differed from the projected form's by a median of 21%, and had the other sign for 6. In the projected form, second variation came within 10% of self-consistent runs for 56 of the 58 of those that had both."}, "notes": ["With so heavy an element, second variation can be a third off a self-consistent result.", "None of the insulators with first-row d³ or high-spin d⁵ ions that we set against measurement had a measured anisotropy over 0.3 meV per magnetic atom. Where the calculated one was larger, PBE and r²SCAN have differed by as much as a factor of two or three.", "The anisotropy is for 0 K, and includes the dipolar energy. We haven't tested the orbital moments against measurements.", "The remaining notes are on the crystal's structure and ground state.", "Nearly all the compounds of Fr from which the hull is built are copies of like elements' compounds, so a missing competing phase is likelier than usual.", "Without a U, the gap in r²SCAN+rVV10 of a compound with moments on an open d shell can be several times too narrow.", "r²SCAN+rVV10 can choose the wrong magnetic order, or give one to a crystal that really has none."], "caution": "Some of these results are doubtful; see the notes after them.", "structure": {"cell": {"a": 7.196, "b": 14.343, "c": 6.464}, "sites": [["Fr", "8j", 0.1586, 0.3505, 0], ["Cr", "4a", 0, 0, 0.25], ["S", "8j", 0.144, 0.1009, 0]], "relaxed_in": "r²SCAN+rVV10", "starting_structure": "a guess, made by putting other elements into another crystal's structure, with its cell estimated from like compounds, by learned potentials and a fit to DFT's volumes"}, "values": {"anisotropy_constant_MJ_per_m3": 0.38, "anisotropy_energy_meV_per_magnetic_atom": 0.39, "easy_axis": "a", "hard_axis": "b", "direction_is_clear_of_the_known_error": null, "orbital_moments_μB": {"spins along a": {"Cr": -0.042}, "spins along c": {"Cr": -0.018}}}, "ground_state": {"method": "r²SCAN+rVV10", "program": "dft", "energy_above_hull_meV_per_atom": 6, "magnetic_order": "antiferromagnetic"}, "notes_on_the_results": {"notes": ["In the calculated order, spins are opposed in all of the Cr–Cr pairs at 3.23 Å. The real crystal's pattern can be another.", "These values may be far off, even in sign, since it is an insulator whose Cr has 4 of one spin's d orbitals, and none of the other's, over 80% full.", "Spin–orbit coupling is added to the collinear state by second variation. In r²SCAN the spin moments within atomic spheres are Cr ±3.19 μB. Without spin–orbit coupling, and on a rough k-mesh, the gap is about 0.9 eV.", "The easiest direction comes out as a. Spins along c cost 0.395 meV per magnetic atom more, and along b, the hardest, 0.453. The barrier between the first two is K = 0.379 MJ/m³.", "In meV per magnetic atom, the energy along c less that along a is made of +0.341 from spin–orbit coupling in second variation and +0.054 from the dipolar fields between the atoms (without a sample's shape). Half the change in each element's spin–orbit energy is Fr −0.072, Cr +0.371, S +0.046. That splits what two elements cause together equally between them, and would add up to the first part if second order were exact.", "Orbital moments are means over a site's atoms, projected on orthogonalised (Löwdin) atomic orbitals, in second variation, and positive where parallel to the atom's spin.", "The dipolar part is summed over the spin density of the run without spin–orbit coupling. It leaves out each atom's field on itself, taking an atom to be all the points that lie nearest to it. With touching spheres as the atoms, it would be +0.063 meV per magnetic atom, in place of +0.054.", "In its projected form, r²SCAN sees the spin density only along the direction that is being tested, so a tilt of the spins away from that direction has no exchange field.", "The finest k-mesh has 384 points, with a smearing of 0.05 eV. The directions are compared by their free energies at that smearing. The PAW data and the cutoff, of 528 eV, are the defaults of the DFT code."]}, "run_times": {"this_property": ["r²SCAN single point (10 atoms, 48 k-points, spin-polarised): 26 s on 4 vCPUs (Intel Xeon).", "NumPy and SciPy, dipolar sum over the spin density: 11 s on 4 vCPUs (Intel Xeon).", "r²SCAN single point with force-theorem magnetic anisotropy, continued from the converged state, 2 runs (10 atoms, 48 k-points, spin-polarised): 62 s and 3.1 min (384-point k-mesh for the non-self-consistent bands) on 4 vCPUs (Intel Xeon).", "Together these used 19 vCPU-minutes."]}}